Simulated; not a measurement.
{"formula": "Ca3Ga2Al4", "space_group": "C2/m", "property": "plasma frequency and Fermi velocity", "method": {"name": "r²SCAN", "program": "The DFT code and BoltzTraP2 26.3.1", "known_error": "In our tests on 28 metals, its plasma frequencies missed the measured ones by 13% in the median and were mostly too high, most of all in the magnets Fe and FeSn, at 1.7 and 2.6 times the measured."}, "notes": ["BoltzTraP2 interpolated the bands from 762 irreducible k-points. The sums over the Fermi surface are at 300 K, without spin–orbit coupling. The plasma frequency is Drude's, unscreened. All electrons are taken to have one mean free path λ, which isn't calculated. Correlations that make electrons heavier are left out."], "values": {"plasma_frequency_eV": 2.99, "rms_fermi_velocity_1e5_m_per_s": 5.17, "resistivity_times_mean_free_path_1e-16_ohm_m2": 30.1, "lowest_plasma_frequency_eV": 2.5, "highest_plasma_frequency_eV": 3.55, "resistivity_times_mean_free_path_along_best_axis_1e-16_ohm_m2": 21.5, "resistivity_times_mean_free_path_along_worst_axis_1e-16_ohm_m2": 44.3}, "structure": {"cell": {"a": 10.845, "b": 4.514, "c": 8.731, "beta": 107.35}, "sites": [["Ca", "2a", 0, 0, 0], ["Ca", "4i", 0.3604, 0, 0.3196], ["Ga", "4i", 0.3429, 0, 0.6821], ["Al", "4i", 0.0953, 0, 0.4241], ["Al", "4i", 0.2734, 0, 0.9381]], "relaxed_in": "r²SCAN", "starting_structure": "a calculated one from the Alexandria database"}, "ground_state": {"method": "r²SCAN", "program": "dft", "energy_above_hull_meV_per_atom": 54, "magnetic_order": "none"}, "notes_on_the_results": {"notes": ["The plasma frequency is 3.55 eV along b, 2.82 at 4° from a and 2.50 at 4° from the normal to the ab plane, with a root mean square of 2.99. On their own k-mesh, these sums have 0.29 states per eV and atom at the Fermi level.", "The resistivity times λ is 21.5 × 10⁻¹⁶ Ω m² along b, 32.6 at 3° from a and 44.3 at 3° from the normal to the ab plane, with a harmonic mean of 30.1."]}, "run_times": {"this_property": ["r²SCAN single point with band energies, 5 runs (9 atoms, 240 k-points): from 10 s (bands at 113 k-points) to 18 s (bands at 320 k-points) on 16 vCPUs (AMD EPYC), summing to 73 s.", "BoltzTraP2, band interpolation and Boltzmann transport, 3 runs (9 atoms): from 3 s (5 bands, 113 irreducible k-points) to 6 s (6 bands, 762 irreducible k-points) on 4 vCPUs (AMD EPYC), summing to 13 s.", "Together these used 20 vCPU-minutes."]}}